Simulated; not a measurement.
{"formula": "Ti5CrIr4", "space_group": "P4/mmm", "property": "orbital make-up of the electronic states", "method": {"name": "r²SCAN, with Löwdin's projections of the states", "program": "our DFT code", "known_error": "In our tests on 61 crystals, our DFT code and VASP agreed within 0.05 eV on a centre and 1 point on a share nine times in ten, but another choice of orbitals often changes a share by 10 to 60% of itself, and typically moves a centre by 0.1 eV, or by 0.3 for an early metal's d and 0.7 for a metal's p."}, "notes": ["Our DFT code projects the states on free atoms' orbitals, made orthogonal by Löwdin's method, and our own script averages over energy, so counts and shares are approximate.", "A shell's centre is the mean energy of the middle 80% of its filled states, over all its element's atoms, and its marks are the means around their 10% and 90% points. Its count includes its share of the bonds, so a formally empty shell has one too.", "Energies are from the Fermi level, and states are counted down to −12 eV, or −17 for Ti 3d and Cr 3d. A shell may have gaps between its marks, so its centre is a mean and needn't be a level. Weight in a distant band can pull a mark far out, and the centre too.", "Densities of states are of both spins, and are converged to about 5%, except beside narrow peaks and in dips. Those at the Fermi level are averaged over about 0.1 eV, so beside a steep edge they take in its tail.", "The rest of the states lies in shells that aren't named, such as most elements' outer s, or in no orbital, as between the atoms. Most metals' empty p shells aren't projected on, so their neighbours' counts and shares take in part of that weight.", "These states are calculated without spin–orbit coupling, which would split Ir 5d.", "The remaining notes are on the crystal's structure and ground state.", "r²SCAN puts the magnetic metals Cr, Fe and Co too low in energy beside many of their compounds, so one that has been made can seem unstable, most of all where that element is among its competing phases.", "r²SCAN can give a metal moments that are too large, or that the real one lacks, and can choose the wrong order."], "caution": "The crystal's structure or ground state is in some doubt; see the notes after the results.", "values": {"filled_shells": {"Ti 3d": {"electrons_per_atom": 2.8, "centre_eV": -2.89, "lower_mark_eV": -5.5, "upper_mark_eV": -0.5}, "Cr 3d": {"electrons_per_atom": 5.3, "centre_eV": -1.5, "lower_mark_eV": -3.0, "upper_mark_eV": -0.5}, "Ir 5d": {"electrons_per_atom": 8.0, "centre_eV": -4.01, "lower_mark_eV": -5.7, "upper_mark_eV": -2.1}}, "states_at_the_fermi_level_per_eV_per_atom": 0.87, "mean_states_per_eV_per_atom_in_ranges_from_the_fermi_level": {"−1.5 to 0 eV": 0.62, "−0.3 to 0 eV": 0.72, "0 to 0.3 eV": 1.14, "0 to 1.5 eV": 1.47}, "shares_at_the_fermi_level_percent": {"Ti 3d": 49, "Ir 5d": 34, "Cr 3d": 7, "the rest": 10}, "states_at_the_fermi_level_per_eV_per_atom_of_its_element": {"Ti 3d": 0.84, "Cr 3d": 0.59, "Ir 5d": 0.74}}, "structure": {"cell": {"a": 3.117, "c": 15.115}, "sites": [["Ti", "1a", 0, 0, 0], ["Ti", "2g", 0, 0, 0.2011], ["Ti", "2g", 0, 0, 0.4057], ["Cr", "1d", 0.5, 0.5, 0.5], ["Ir", "2h", 0.5, 0.5, 0.0995], ["Ir", "2h", 0.5, 0.5, 0.2986]], "relaxed_in": "r²SCAN", "starting_structure": "a calculated one from the Alexandria database"}, "ground_state": {"method": "r²SCAN", "program": "our DFT code", "energy_above_hull_meV_per_atom": 84, "magnetic_order": "antiferromagnetic", "kind_of_order_is_decided_in_this_method": false}, "notes_on_the_results": {"notes": ["Within 1.5 eV of the Fermi level the density of states, per eV and atom and averaged over about 0.1 eV, is highest (1.78) at +1.10 eV. Within 1.5 eV of the Fermi level it is lowest (0.50) at −0.40 eV.", "The remaining notes are on the crystal's structure and ground state.", "Started from a learned potential's guess instead, DFT relaxes the crystal into another form, with space group P4/mmm and 14.70 Å³ per atom, which is 26 meV per atom lower, and which the energy above the hull doesn't count.", "The magnetic order is undecided, since the lowest states are too close to rank with confidence."]}, "run_times": {"this_property": ["Our DFT code, r²SCAN single point with density of states, 2 runs (20 atoms, 1,323-point k-mesh for the density of states, spin-polarised): 3.2 min (363 k-points) and 4.5 min (867 k-points) on 16 vCPUs (AMD EPYC)."]}}